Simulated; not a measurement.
{"series": "Ni(CO)4* → Ni(CO)3* + CO* on δ-Ni₂Si(100)", "what_changes": "the layer that covers the face", "about": "These values are gathered from the members' own records, and the series may have further members that aren't given here. A pair of members is compared in the methods that have both. The methods disagree on it if two put it in opposite orders, each by more than any stated margin, and it's otherwise too close to tell if one is within that margin. Signs are counted likewise. A percentage is null where the mean size is within the margin. Agreement between methods doesn't show that they're right.", "quantities": [{"quantity": "the top above the free molecule, in eV", "methods_and_checks": ["Plane-wave PAW DFT. rev-vdW-DF2 made the structures and vibrations, from starts that learned potentials proposed, and r²SCAN+rVV10, optB88-vdW and RPBE are single points on those structures. optB88-vdW is close kin to rev-vdW-DF2, so their agreement shows little. RPBE has no dispersion, so it binds large fragments too weakly, to the slab and to each other. A star marks what is adsorbed. Energies are electronic, with no zero-point energy unless they say so. PET-MAD ran with D3 dispersion. A covered cell keeps its whole layer, and no barrier to getting through that is counted. Against 15 barriers of small molecules on Ru, Rh, Ir and NiAl, derived from measurements (three are those of functionals that match molecular beams, one of them RPBE), the mean absolute error was 0.41 eV (46% of the mean size) in rev-vdW-DF2, 0.50 (55%) in r²SCAN+rVV10, 0.35 (39%) in optB88-vdW and 0.16 (18%) in RPBE. On average rev-vdW-DF2 put the 7 from the gas 0.56 eV (77%) too low, the 5 splittings on the surface 0.29 eV (31%) too low and the 3 recombinations 0.28 eV (22%) too high. In rev-vdW-DF2, 29 differences between them of over 0.2 eV (0.87 on average) were 58% off, and 86% had the right sign. So rev-vdW-DF2 missed our pass mark (0.2 eV and 25%, with differences under 50% off and 85% right in sign). RPBE met it. Trends between faces are barely tested. No measured case had a halogen, a precursor or a large ligand, or was on Mo or a silicide. That check is of clean faces. Among spectators only two values were checked, water's binding among O on Ru and CO's barrier to burning among O on Rh (with 0.44 of a layer, against the measured 0.5), and the mean absolute error was 0.18 eV (20% of the mean size) in rev-vdW-DF2, 0.33 (37%) in r²SCAN+rVV10, 0.18 (21%) in optB88-vdW and 0.27 (30%) in RPBE. These are too few for a pass."], "members": [{"member": "N(CH3)2*, 3 in the cell, or 2.9 a nm²", "note": "The saddle's mode hardly changes the reacting Ni–C distance, so it's mainly another motion, such as a turn, a slide or an approach to the slab. Its own record lists doubts. ", "rev-vdW-DF2": -1.67, "r²SCAN+rVV10": -2.1, "optB88-vdW": -1.65, "RPBE": 0.16}, {"member": "CO*, 4 in the cell, or 3.8 a nm²", "note": "On the lowest proposed path DFT couldn't converge this step's saddle, so the barrier is only an estimate, which may be too high or too low. Its own record lists doubts. ", "rev-vdW-DF2": -1.62, "r²SCAN+rVV10": -1.81, "optB88-vdW": -1.77, "RPBE": -0.23}, {"member": "Cl*, 4 in the cell, or 3.8 a nm²", "note": "On the lowest proposed path DFT found no saddle, and its start relaxed straight to the products. Its own record lists doubts. ", "r²SCAN+rVV10": -3.0, "optB88-vdW": -2.65, "RPBE": -1.1}, {"member": "I*, 5 in the cell, or 4.8 a nm²", "note": "Its own record lists doubts. ", "rev-vdW-DF2": -1.95, "r²SCAN+rVV10": -2.36, "optB88-vdW": -1.87, "RPBE": 0.35}, {"member": "CH3*, 6 in the cell, or 5.7 a nm²", "note": "The saddle's mode hardly changes the reacting Ni–C distance, so it's mainly another motion, such as a turn, a slide or an approach to the slab. Its own record lists doubts. ", "rev-vdW-DF2": -0.99, "r²SCAN+rVV10": -1.23, "optB88-vdW": -1.21, "RPBE": 0.66}, {"member": "H*, 8 in the cell, or 7.6 a nm²", "note": "Its own record lists doubts. ", "rev-vdW-DF2": -1.31, "r²SCAN+rVV10": -1.59, "optB88-vdW": -1.4, "RPBE": -0.14}, {"member": "Si*, 14 in the cell, or 13.4 a nm²", "note": "Its own record lists doubts.", "rev-vdW-DF2": -0.63, "r²SCAN+rVV10": -0.85, "optB88-vdW": -0.72, "RPBE": 0.81}, {"member": "Ni*, 24 in the cell, or 22.9 a nm²", "note": "Its own record lists doubts.", "rev-vdW-DF2": -2.95, "r²SCAN+rVV10": -3.36, "optB88-vdW": -2.86, "RPBE": -1.05}]}]}